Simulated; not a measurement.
{"formula": "BiCuW2O8", "space_group": "P-1", "property": "relaxed structure and formation energy", "method": {"name": "r²SCAN", "program": "dft", "known_error": "On oxides and halides in our tests, it missed measured formation enthalpies by 0.07 eV per atom and volumes by 1% on average. Its competing phases and elements may have used any of our builds. Put on one zero, their energies agreed within 0.13 meV per atom in nine of ten, but about one magnetic run in fifty ended in another state."}, "notes": ["A learned potential took the relaxation's first steps, and DFT finished it. No distortion of lower symmetry was looked for, except any that an order of spins or orbitals brings, so the crystal may be unstable against one.", "The values with spin–orbit coupling rest on a further run, with no atom moved. All the others leave it out. In our tests on four compounds of Pb, formation energies lay 0.12 eV per atom below measured enthalpies on average without the coupling, and 0.03 below with it.", "The hull is built from a list of measured and predicted phases of these elements, in the same method. Most of those were relaxed by a learned potential and then loosely by DFT, which in a few left the potential's cell as it was.", "In our tests the cohesive energies of 22 transition metals missed by 0.4 eV per atom on average, and a compound carries its elements' errors in proportion.", "Without spin–orbit coupling, which lowers free atoms of Tl, Pb, Bi and Po, the cohesive energy is too high.", "A label such as O1 counts that element's sites, in the structure's order.", "Our list of phases has no other structure of this formula, so none was compared.", "r²SCAN binds monovalent Cu in oxides too weakly against divalent Cu and the metal, by about 0.1 eV for each Cu atom in our test against measurement. So it makes Cu₂O unstable against CuO and Cu, though the real one is stable.", "r²SCAN puts Cu's and Ag's filled d levels too high, so such a compound's gap is typically 0.8 to 1.5 eV too narrow, and can close.", "With spin–orbit coupling a gap in r²SCAN is usually too narrow, so it needn't be nearer the real one than the gap without."], "values": {"formation_energy_eV_per_atom": -1.886, "energy_above_hull_meV_per_atom": 28, "cohesive_energy_eV_per_atom": 5.62, "band_gap_eV": 1.35, "gap_is_direct": false, "least_direct_gap_eV": 1.43, "density_g_per_cm3": 7.98, "volume_Å3_per_atom": 13.32, "magnetic_order": "none", "formation_energy_with_spin_orbit_eV_per_atom": -1.831, "band_gap_with_spin_orbit_eV": 0.93, "least_direct_gap_with_spin_orbit_eV": 0.93, "dimensions_of_bonding": 3, "is_polar": false, "nearest_neighbours_Å": {"W–O": 1.77, "Cu–O": 1.84, "Bi–O": 2.35}, "neighbours": {"Bi": "6 O (4 at 2.35 and 2 at 2.38 Å) [BiO₆ octahedron, angles 79 to 101°]", "Cu": "6 O (2 at 1.84, 2 at 2.57 and 2 at 2.84 Å, the nearest two 180° apart) [2 more O at 3.37 Å]", "W": "6 O at 1.77 to 2.25 Å [WO₆ octahedron, uneven bonds, angles 72 to 104°]", "O1": "1 W at 1.77 Å, 1 Bi at 2.38 Å and 1 Cu at 2.57 Å", "O2": "2 W at 1.96 and 2.10 Å (108° apart), 1 Bi at 2.35 Å and 1 Cu at 2.84 Å", "O3": "1 Cu at 1.84 Å and 2 W at 1.87 and 2.25 Å", "O4": "1 W at 1.79 Å and 1 Bi at 2.35 Å (W–O–Bi 133°)"}, "shortest_distances_of_other_pairs_Å": {"W–W": 3.29, "Cu–W": 3.45, "Bi–W": 3.81, "Bi–Cu": 3.9}, "lowest_mixture_of_other_formulas": [{"formula": "Bi2W2O9", "space_group": "Pbcn", "share_of_atoms": 0.542, "formation_energy_eV_per_atom": -1.993, "structure_is_from": "the Materials Project"}, {"formula": "WO3", "space_group": "Pbcn", "share_of_atoms": 0.333, "formation_energy_eV_per_atom": -2.313, "structure_is_from": "the Materials Project"}, {"formula": "CuO", "space_group": "C2/c", "share_of_atoms": 0.083, "formation_energy_eV_per_atom": -0.771, "structure_is_from": "the Materials Project"}, {"formula": "Cu", "share_of_atoms": 0.042}], "energy_above_that_mixture_meV_per_atom": 28}, "measured": ["Measured at an unlisted temperature, in space group P1: a = 5.006 Å, b = 6.074 Å, c = 6.083 Å, α = 110.28°, β = 112.45° and γ = 91.86° (Krüger and Müller-Buschbaum, Journal of Alloys and Compounds, 1992; COD 2002544). The relaxed volume is 1.5% larger. The relaxed crystal is more symmetric than the measured one: its cell's shape differs by strains of up to 1.5%, and its atoms are displaced by up to 0.25 Å.", "Measured: smallest direct gap 1.95 eV (triclinic, powder, UV-vis absorption).", "Measured: smallest direct gap 1.97 eV (triclinic, powder, steady-state photoluminescence).", "Measured on CuBiW2O8 (P1): volume 13.12 Å³/atom (diffraction)."], "structure": {"cell": {"a": 5.01, "b": 6.052, "c": 6.159, "alpha": 109.44, "beta": 92.07, "gamma": 112.5}, "sites": [["Bi", "1a", 0, 0, 0], ["Cu", "1f", 0.5, 0, 0.5], ["W", "2i", 0.2445, 0.477, 0.6669], ["O", "2i", 0.0032, 0.2539, 0.7758], ["O", "2i", 0.032, 0.6897, 0.6625], ["O", "2i", 0.4608, 0.2968, 0.5225], ["O", "2i", 0.5035, 0.2745, 0.0752]], "relaxed_in": "r²SCAN", "before_relaxation": {"source": "a calculated one from the Alexandria database", "space_group": "P-1", "cell": {"a": 5.164, "b": 6.107, "c": 6.253, "alpha": 108.64, "beta": 91.9, "gamma": 113.36}, "sites": [["Bi", "1a", 0, 0, 0], ["Cu", "1f", 0.5, 0, 0.5], ["W", "2i", 0.2502, 0.4852, 0.6621], ["O", "2i", 0.0154, 0.2518, 0.7736], ["O", "2i", 0.0274, 0.6885, 0.6646], ["O", "2i", 0.4678, 0.2989, 0.5248], ["O", "2i", 0.4983, 0.2687, 0.0787]]}}, "notes_on_the_results": {"notes": ["Through its 6 O, Bi shares corners with 4 Cu and 8 W. Through its 6 O, Cu shares edges with 4 W, and corners with 4 Bi and 2 W. Through its 6 O, W shares edges with 2 Cu and 2 W, and corners with 4 Bi and 1 Cu.", "The formation energy is relative to rhombohedral Bi, fcc Cu, bcc W and O₂ molecules.", "The relaxed crystal is itself among the listed phases, one from the Materials Project, and the Materials Project or the COD lists a sample in its space group.", "No moments survive from a start with parallel spins.", "The band gap is indirect, from the zone-boundary point k = (0.5, −0.5, 0) to a point near k = (−0.24, 0.49, 0.18). The least direct gap lies at a point near k = (−0.36, 0.44, 0.12). Here k is in the reciprocal axes of the conventional cell."]}, "run_times": {"relaxation_and_ground_state": ["The learned potential PET-MAD, first guess at the structure, which DFT may not use (12 atoms): 11 s on 4 vCPUs (AMD EPYC).", "r²SCAN single point, 2 runs (12 atoms): 8 s (48 k-points) and 16 s (64 k-points, spin-polarised) on 4 vCPUs (AMD EPYC).", "r²SCAN single point (12 atoms, 240 k-points): 7 s on 16 vCPUs (AMD EPYC).", "r²SCAN relaxation (12 atoms, 64 k-points, 5 steps): 7 s on 16 vCPUs (AMD EPYC).", "r²SCAN single point with band energies (12 atoms, 64 k-points, bands at 203 k-points): 9 s on 16 vCPUs (AMD EPYC).", "r²SCAN single point with band energies, 2 runs (12 atoms, 64 k-points): 11 s (bands at 30 k-points) and 15 s (bands at 52 k-points) on 4 vCPUs (AMD EPYC).", "r²SCAN+SOC single point with band energies, 2 runs (12 atoms, 48 k-points): 10 s (with a search for the band edges over many further k-points) and 14 s (bands at 16 k-points) on 16 vCPUs (AMD EPYC).", "Together these used 17 vCPU-minutes."]}}